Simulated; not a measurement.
{"formula": "SrZnUO5", "space_group": "C2/c", "property": "spin–orbit splittings at the band edges", "method": {"name": "r²SCAN with spin–orbit coupling", "program": "dft", "known_error": "In our tests on 11 semiconductors with no atom heavier than tellurium, r²SCAN's split-off energies were typically 5% under the measured ones (in Carrier and Wei, arXiv:cond-mat/0403409), while its gaps are usually too narrow, and its spin splittings have had only one test against measurement (Sakano et al., arXiv:1205.3005)."}, "notes": ["The bands, and so the gap, were made self-consistent with spin–orbit coupling, with no atom moved.", "The crystal has an inversion, which with time reversal keeps every level twofold, so no band's spins are split.", "Coordinates of k are in the reciprocal axes of the conventional cell.", "The remaining notes are on the crystal's structure and ground state.", "Where empty 5f levels set the gap, that in r²SCAN can be far narrower than a hybrid functional's, and we haven't tested it against measurement.", "With spin–orbit coupling a gap in r²SCAN is usually too narrow, so it needn't be nearer the real one than the gap without."], "structure": {"cell": {"a": 7.101, "b": 9.623, "c": 7.966, "beta": 114.67}, "sites": [["Sr", "4e", 0, 0.3319, 0.25], ["Zn", "4e", 0, 0.6888, 0.25], ["U", "4a", 0, 0, 0], ["O", "4e", 0, 0.0767, 0.25], ["O", "8f", 0.1, 0.2001, 0.6006], ["O", "8f", 0.1978, 0.4487, 0.9111]], "relaxed_in": "r²SCAN", "starting_structure": "a calculated one from the Alexandria database"}, "values": {"r²SCAN_gap_without_the_coupling_eV": 2.01, "r²SCAN_gap_with_the_coupling_eV": 1.75, "valence_top_at": "zone-boundary point k = (0, 1, 0)", "conduction_bottom_at": "zone-boundary point k = (0, 1, 0)", "valence_spin_splitting_meV": 0, "valence_spin_splitting_coefficient_α_eV_Å": 0, "conduction_spin_splitting_meV": 0, "conduction_spin_splitting_coefficient_α_eV_Å": 0}, "ground_state": {"method": "r²SCAN", "program": "dft", "energy_above_hull_meV_per_atom": 65, "magnetic_order": "none"}, "notes_on_the_results": {"notes": ["Without the coupling, neither edge is a threefold level that lies clear of the other bands, so no split-off energy is given."]}, "run_times": {"this_property": ["r²SCAN+SOC single point with band energies (16 atoms, 45 k-points, with a search for the band edges over many further k-points): 45 s on 16 vCPUs (Intel Xeon)."]}}